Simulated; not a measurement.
{"formula": "Mg6FeVO8", "space_group": "Cmmm", "property": "electric field gradients and quadrupole couplings", "method": {"name": "r²SCAN+U (U = 2.5 eV on Fe and 1 eV on V)", "program": "dft", "known_error": "In our tests on 74 crystals, none a known magnet or with a U, 83 quadrupole couplings lay typically 10% from the measured ones, but small ones can be far off, and in four salts with nearly degenerate d orbitals Fe's Mössbauer splittings were mostly 1.6 to 3 times too large."}, "notes": ["The gradients are for atoms at rest. Vzz is the tensor's principal value of largest size. A coupling is the size of eQVzz/h, for the isotope's tabulated quadrupole moment Q (Stone, IAEA, INDC(NDS)-0833, 2021). A site's number counts its element's sites in the structure's order.", "The gradients are those of the magnetic state, whose order, uneven filling of the orbitals or slight distortion can give a site a gradient or an asymmetry that the structure's symmetry forbids. Where it makes a site's atoms differ, the largest is given. An NQR line leaves out the hyperfine field of that order, which would split it.", "The remaining notes are on the crystal's structure and ground state.", "In our tests on oxides, the gap in r²SCAN with a U missed measured ones by 0.5 eV on average, and was about as often too wide as too narrow.", "r²SCAN+U can choose the wrong magnetic order, or give one to a crystal that really has none.", "With a U, an order of the d orbitals can distort a crystal far more than it really does."], "caution": "The crystal's structure or ground state is in some doubt; see the notes after the results.", "structure": {"cell": {"a": 5.977, "b": 6.002, "c": 8.529}, "sites": [["Mg", "2a", 0, 0, 0], ["Mg", "2d", 0, 0, 0.5], ["Mg", "8m", 0.25, 0.25, 0.2504], ["Fe", "2b", 0.5, 0, 0], ["V", "2c", 0.5, 0, 0.5], ["O", "4e", 0.25, 0.25, 0], ["O", "4f", 0.25, 0.25, 0.5], ["O", "4k", 0, 0, 0.2495], ["O", "4l", 0, 0.5, 0.2507]], "relaxed_in": "r²SCAN+U (U = 2.5 eV on Fe and 1 eV on V)", "starting_structure": "a calculated one from the Materials Project"}, "values": {"sites": {"Mg1": {"Vzz_1e21_V_per_m2": 0.02, "asymmetry": 0.39, "isotope": "25Mg", "quadrupole_coupling_size_MHz": 0.096, "highest_NQR_line_MHz": 0.028}, "Mg2": {"Vzz_1e21_V_per_m2": 0.175, "asymmetry": 0.21, "isotope": "25Mg", "quadrupole_coupling_size_MHz": 0.844, "highest_NQR_line_MHz": 0.251}, "Mg3": {"Vzz_1e21_V_per_m2": 0.24, "asymmetry": 0.33, "isotope": "25Mg", "quadrupole_coupling_size_MHz": 1.16, "highest_NQR_line_MHz": 0.342}, "Fe": {"Vzz_1e21_V_per_m2": 20.1, "asymmetry": 0.06}, "V": {"Vzz_1e21_V_per_m2": 0.027, "asymmetry": 0.62, "Vzz_axis": "along c (towards a neighbouring O)", "isotope": "51V", "quadrupole_coupling_size_MHz": 0.034, "highest_NQR_line_MHz": 0.007}, "O1": {"Vzz_1e21_V_per_m2": 2.28, "asymmetry": 0.38, "isotope": "17O", "quadrupole_coupling_size_MHz": 1.41, "highest_NQR_line_MHz": 0.413}, "O2": {"Vzz_1e21_V_per_m2": 1.46, "asymmetry": 0.07, "isotope": "17O", "quadrupole_coupling_size_MHz": 0.903, "highest_NQR_line_MHz": 0.271}, "O3": {"Vzz_1e21_V_per_m2": -0.21, "asymmetry": 0.45, "isotope": "17O", "quadrupole_coupling_size_MHz": 0.131, "highest_NQR_line_MHz": 0.038}, "O4": {"Vzz_1e21_V_per_m2": 1.96, "asymmetry": 0.54, "isotope": "17O", "quadrupole_coupling_size_MHz": 1.21, "highest_NQR_line_MHz": 0.346}}}, "ground_state": {"method": "r²SCAN+U", "program": "dft", "energy_above_hull_meV_per_atom": 64, "magnetic_order": "antiferromagnetic"}, "notes_on_the_results": {"notes": ["By Löwdin's projections, V's d orbitals hold 3.73 electrons, and dxy + dx²−y² − (dxz + dyz)/2 − dz² is 0.00, with z along the axis of Vzz. These counts move charge from anions to cations, so they compare only between sites with like neighbours, and to about 0.03 electron. A positive imbalance makes Vzz more positive, but uneven p orbitals, which aren't counted, often outweigh it.", "The remaining notes are on the crystal's structure and ground state.", "The crystal's structure is within 0.1 Å of space group P4/mmm.", "The crystal's relaxation began in space group P4/mmm with 16 atoms in the primitive cell, and didn't keep that symmetry.", "Another structure of this formula, one from the Materials Project in space group P4/mmm too but with its atoms arranged differently, lies 6 meV per atom below the crystal.", "The lowest calculated mixture of competing phases rests on the fitted energy of Fe, with which that metal's compounds are usually off by 0.1 eV for each of its atoms, and seldom by over 0.3. Alloys and other metal-rich compounds of Fe are left out in r²SCAN+U, and one of them might lower the mixture.", "The electrons with a U may settle in several states, and this is the lowest that a search found in this cell."]}, "run_times": {"this_property": ["r²SCAN+U single point with electric field gradients (32 atoms, 144 k-points, spin-polarised): 34 s on 16 vCPUs (AMD EPYC).", "r²SCAN+U single point (32 atoms, 144 k-points, spin-polarised): 43 s on 16 vCPUs (AMD EPYC).", "Together these used 21 vCPU-minutes."]}}